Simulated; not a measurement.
{"formula": "Ba4CrNb3O12", "space_group": "Im-3m", "property": "orbital make-up of the electronic states", "method": {"name": "r²SCAN+U (U = 1 eV on Cr), with Löwdin's projections of the states", "program": "our DFT code", "known_error": "In our tests on eleven compounds of Cr to Ni, VASP's U, which acts on other orbitals than our DFT code's, gave the d states 1 to 9 points more of the valence edge, in one made the lowest empty state another band's, and moved the d states' centre up by up to 0.4 eV and the anion's p down by up to 0.6 in the five where those were compared, while another choice of orbitals often changes a share by 10 to 60% of itself."}, "notes": ["Our DFT code projects the states on free atoms' orbitals, made orthogonal by Löwdin's method, and our own script averages over energy, so counts and shares are approximate.", "A shell's centre is the mean energy of the middle 80% of its filled states, over all its element's atoms, and its marks are the means around their 10% and 90% points. Its count includes its share of the bonds, so a formally empty shell has one too.", "What a shell has below the lowest energy that is counted, as in the 2s bands of N, O and F, is left out, so its count can be short.", "Energies are from the Fermi level, and states are counted down to −12 eV, or −17 for Ba 5p. A shell may have gaps between its marks, so its centre is a mean and needn't be a level. Weight in a distant band can pull a mark far out, and the centre too.", "The U lowers the filled states of the shell that it acts on and raises the empty ones, so these figures depend on its size.", "Densities of states are of both spins, and are converged to about 5%, except beside narrow peaks and in dips. Those at the Fermi level are averaged over about 0.1 eV, so beside a steep edge they take in its tail.", "The rest of the states lies in shells that aren't named, such as most elements' outer s, or in no orbital, as between the atoms. Most metals' empty p shells aren't projected on, so their neighbours' counts and shares take in part of that weight.", "The empty d shell of Ba is projected on for the shares, and not for the counts.", "The d shell of Ba is wide enough to take in part of the neighbours' states, so its weight at the Fermi level can be too high.", "These states are calculated without spin–orbit coupling, which would split Ba 5p.", "The remaining notes are on the crystal's structure and ground state.", "r²SCAN+U can choose the wrong magnetic order, or give one to a crystal that really has none."], "caution": "The crystal's structure or ground state is in some doubt; see the notes after the results.", "structure": {"cell": {"a": 8.139}, "sites": [["Ba", "8c", 0.25, 0.25, 0.25], ["Cr", "2a", 0, 0, 0], ["Nb", "6b", 0, 0.5, 0.5], ["O", "12d", 0.25, 0, 0.5], ["O", "12e", 0.2513, 0, 0]], "relaxed_in": "r²SCAN+U (U = 1 eV on Cr)", "starting_structure": "a calculated one from the Alexandria database"}, "values": {"filled_shells": {"Ba 5p": {"electrons_per_atom": 5.9, "centre_eV": -13.51, "lower_mark_eV": -13.9, "upper_mark_eV": -11.8}, "Cr 3d": {"electrons_per_atom": 4.1, "centre_eV": -4.32, "lower_mark_eV": -6.5, "upper_mark_eV": -2.6}, "Nb 4d": {"electrons_per_atom": 2.8, "centre_eV": -5.65, "lower_mark_eV": -7.8, "upper_mark_eV": -0.4}, "O 2p": {"electrons_per_atom": 5.0, "centre_eV": -5.27, "lower_mark_eV": -7.2, "upper_mark_eV": -3.7}}, "states_at_the_fermi_level_per_eV_per_atom": 0.19, "mean_states_per_eV_per_atom_in_ranges_from_the_fermi_level": {"−1.5 to 0 eV": 0.067, "−0.3 to 0 eV": 0.16, "0 to 0.3 eV": 0.15, "0 to 1.5 eV": 0.39}, "shares_at_the_fermi_level_percent": {"Nb 4d": 73, "O 2p": 19, "Ba 5d": 3, "Cr 3d": 2, "the rest": 2}, "states_at_the_fermi_level_per_eV_per_atom_of_its_element": {"Ba 5d": 0.028, "Cr 3d": 0.087, "Nb 4d": 0.94, "O 2p": 0.062}}, "ground_state": {"method": "r²SCAN+U", "program": "our DFT code", "energy_above_hull_meV_per_atom": 16, "magnetic_order": "ferrimagnetic"}, "notes_on_the_results": {"notes": ["Within 1.5 eV of the Fermi level the density of states, per eV and atom and averaged over about 0.1 eV, is highest (0.89) at the upper end of that range. Unaveraged, it is under 0.002, as in a gap or a very light band, from about −2.57 to −0.92 eV.", "The remaining notes are on the crystal's structure and ground state.", "The lowest calculated mixture of competing phases rests on the fitted energy of Cr, with which that metal's compounds are usually off by 0.1 eV for each of its atoms, and seldom by over 0.3. Alloys and other metal-rich compounds of Cr are left out in r²SCAN+U, and one of them might lower the mixture.", "The electrons with a U may settle in several states, and this is the lowest that a search found in this cell.", "The ground state's Fermi level lies about 0.9 eV above a gap of about 1.7 eV, with 2 electrons between them for every 20 atoms.", "The crystal comes out as a metal with its U, which suits insulators: a U favours moments, and an order of charges or orbitals that would open a gap can be missed."]}, "run_times": {"this_property": ["Our DFT code, r²SCAN+U single point with density of states, 2 runs (20 atoms, 6×6×6 k-mesh, 12×12×12 k-mesh for the density of states, spin-polarised): 40 to 45 s each on 16 vCPUs (AMD EPYC).", "Of these, the runs added for the analysis of the shells (methods run: r²SCAN+U) used 11 vCPU-minutes.", "Of these, the runs added for the analysis of the Fermi level (methods run: r²SCAN+U) used 12 vCPU-minutes.", "A calculation may also rest on runs that weren't added for it."]}}